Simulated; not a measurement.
{"guest": "N", "face": "Al₃Sc(111)", "about": "N in place of Al, from the face inwards. That bears on whether it gathers at the face of a growing film of Al3Sc, or is buried in it. The face was cut from the crystal with a = 4.09 Å, with Al and Sc outermost.", "method": "Plane-wave PAW DFT in VASP 6.6.1, with its usual datasets at 450 eV. rev-vdW-DF2 made the structures, from the proposals of the learned potential PET-MAD. RPBE, BEEF-vdW and r²SCAN+rVV10 are single points on those, with all lengths scaled to each one's own lattice. The face is an ideal one, in a small cell with no other defect, and energies are electronic unless they say otherwise. The slab is Al54Sc18, 12.0 Å thick with its lowest 24 atoms held, in a cell of 0.87 nm² by 25.3 Å. Its k-mesh is 2×2 shifted for structures and 4×4 shifted for energies, which are extrapolated from a Gaussian smearing of 0.2 eV, and have a dipole correction. The slab's runs have no spin, and each state was tested for a magnet from one start in rev-vdW-DF2. Against rev-vdW-DF2's, lengths are +1.1% in RPBE, +0.1% in BEEF-vdW, -0.3% in r²SCAN+rVV10. The guest is counted from NH3 less 3/2 H2, in the gas, and the atom that it replaces from solid Al, which needn't be in equilibrium with this compound.", "search": "One Al atom was replaced in each of 3 of its planes. At each site, PET-MAD relaxed 32 starts up to 1.5 Å off the site, and DFT the lowest one or two that stayed within 2.4 Å of it and left the other atoms on theirs. Any structure in which whole planes of the film had slid was set aside, even if lower, since these values are for the unfaulted film. The guest may be lower between the atoms, on top of the face, or where a neighbour has filled the site, none of which is sought here, and nor is any barrier.", "known_errors": ["Our check against measurements, mostly quoted ones, had only lone atoms in pure metals, with no halogen and only two on a lattice site. It added the interstitials' zero-point energies. For the deepest H's energy against the enthalpy of solution in the bulk, in 14 cases (H), rev-vdW-DF2 was off by a mean 0.11 eV (24% of their mean size), and by 21% in the changes between them, which met our mark. The first figure is 42% in RPBE, 52% in BEEF-vdW and 23% in r²SCAN+rVV10. For the face's state against the deepest, beside the enthalpy of segregation, in 15 cases (C, S, Si and H), rev-vdW-DF2 was off by a mean 0.29 eV (23% of their mean size), and by 56% in the changes between them, which missed our mark. The first figure is 25% in RPBE, 25% in BEEF-vdW and 30% in r²SCAN+rVV10. Those on a lattice site were off by 0.70 eV (50%) and 0.75 eV (79%), against measurements that we had marked beforehand as weak.", "In random samples, the differences between a case's states and tops moved by a mean 0.01 eV (1% of their mean size) and at most 0.10 eV, in 174 cases, with two more k-points each way in rev-vdW-DF2. Lone atoms' formation energies then moved by a mean 0.01 eV (1% of their mean size) and at most 0.14 eV, in 171 cases. The Bader charges' grid wasn't tested.", "Our DFT code, a second code with its own datasets, differed on the energies between states and tops by a mean 0.02 eV (1% of their mean size) and at most 0.14 eV, in 122 cases, and in r²SCAN+rVV10 by a mean 0.02 eV (1% of their mean size) and at most 0.15 eV, in 122 cases. It didn't repeat the formation energies.", "On lattice sites, a larger slab moved those differences in rev-vdW-DF2 by a mean 0.11 eV (13% of their mean size) and at most 0.53 eV, in 18 cases, and the formation energies by a mean 0.09 eV (5% of their mean size) and at most 0.59 eV, in 20 cases.", "Between the atoms, a larger slab moved those differences in rev-vdW-DF2 by a mean 0.08 eV (4% of their mean size) and at most 0.37 eV, in 9 cases, and the formation energies by a mean 0.05 eV (4% of their mean size) and at most 0.20 eV, in 9 cases.", "With three times the starts, on the same potential, 1 of 119 states and 1 of 15 tops were new or over 0.05 eV lower."], "sites": [{"site_under_the_outermost_atoms_Å": 0.0, "the_guest_lies": "beside or over the vacancy, rather than in it", "formation_energy_eV": {"rev-vdW-DF2": 0.27, "RPBE": 0.83, "BEEF-vdW": 0.52, "r²SCAN+rVV10": 0.4, "range": "0.56 eV, 111% of their mean size", "signs": "agree"}, "energy_over_that_at_4.9_Å_eV": {"rev-vdW-DF2": -0.51, "RPBE": -0.47, "BEEF-vdW": -0.63, "r²SCAN+rVV10": -0.61, "range": "0.16 eV, 29% of their mean size", "signs": "agree"}, "in_rev-vdW-DF2": {"move_off_the_site_Å": 2.3, "height_over_the_clean_face's_outermost_atoms_Å": -1.41, "nearest_neighbours_Å": {"Al": [1.96, 2.0, 2.01], "Sc": [2.07, 2.15]}, "bader_charge_e": -2.3, "largest_move_of_a_film_atom_Å": 0.16, "it_and_its_neighbours_Å": "N 0.00 0.00 -1.41; Al 0.80 -1.37 -2.57; Al 0.65 1.62 -2.38; Al -0.92 -1.29 -0.17; Sc 1.64 0.11 -0.16; Sc -1.78 0.12 -2.62"}}, {"site_under_the_outermost_atoms_Å": 2.5, "the_guest_lies": "beside or over the vacancy, rather than in it", "formation_energy_eV": {"rev-vdW-DF2": 0.67, "RPBE": 1.21, "BEEF-vdW": 1.01, "r²SCAN+rVV10": 0.86, "range": "0.54 eV, 58% of their mean size", "signs": "agree"}, "energy_over_that_at_4.9_Å_eV": {"rev-vdW-DF2": -0.12, "RPBE": -0.09, "BEEF-vdW": -0.14, "r²SCAN+rVV10": -0.14, "range": "0.05 eV, 41% of their mean size", "signs": "agree"}, "in_rev-vdW-DF2": {"move_off_the_site_Å": 2.26, "height_over_the_clean_face's_outermost_atoms_Å": -1.2, "nearest_neighbours_Å": {"Al": [1.98, 1.99, 2.0], "Sc": [2.07, 2.17]}, "bader_charge_e": -2.3, "largest_move_of_a_film_atom_Å": 0.3, "it_and_its_neighbours_Å": "N 0.00 0.00 -1.20; Al 1.62 0.02 -0.05; Al -1.10 -1.41 -0.32; Al 0.57 1.37 -2.54; Sc -1.01 1.49 -0.17; Sc 0.71 -1.48 -2.61"}}, {"site_under_the_outermost_atoms_Å": 4.9, "the_guest_lies": "beside or over the vacancy, rather than in it", "formation_energy_eV": {"rev-vdW-DF2": 0.78, "RPBE": 1.3, "BEEF-vdW": 1.15, "r²SCAN+rVV10": 1.01, "range": "0.52 eV, 49% of their mean size", "signs": "agree"}, "in_rev-vdW-DF2": {"move_off_the_site_Å": 2.25, "height_over_the_clean_face's_outermost_atoms_Å": -3.6, "nearest_neighbours_Å": {"Al": [1.95, 1.97, 1.97], "Sc": [2.1, 2.15]}, "bader_charge_e": -2.3, "largest_move_of_a_film_atom_Å": 0.19, "it_and_its_neighbours_Å": "N 0.00 0.00 -3.60; Al -0.82 1.35 -2.45; Al 0.89 1.14 -4.93; Al -0.70 -1.59 -2.67; Sc 1.77 -0.12 -2.47; Sc -1.68 -0.12 -4.94"}}], "run_times": ["rev-vdW-DF2 single points on a crystal at several volumes in VASP, 2 runs (1 to 4 atoms): 364 to 396 s each on 16 vCPUs (AMD EPYC).", "RPBE single points on a crystal at several volumes in VASP, 2 runs (1 to 4 atoms): 19 to 30 s each on 16 vCPUs (AMD EPYC).", "BEEF-vdW single points on a crystal at several volumes in VASP, 2 runs (1 to 4 atoms): 347 to 408 s each on 16 vCPUs (AMD EPYC).", "r²SCAN+rVV10 single points on a crystal at several volumes in VASP, 2 runs (1 to 4 atoms): 100 to 170 s each on 16 vCPUs (AMD EPYC).", "a search with the learned potential PET-MAD, 4 runs (72 atoms): 64 to 97 s each on 16 vCPUs (AMD EPYC, Intel Xeon).", "rev-vdW-DF2 relaxation of a slab in VASP, with the learned potential PET-MAD choosing the steps, 8 runs (72 atoms): 339 to 622 s each on 16 vCPUs (AMD EPYC).", "rev-vdW-DF2 single point on a slab in VASP, with Bader's charges by critic2, 4 runs (72 atoms): 544 to 666 s each on 16 vCPUs (AMD EPYC).", "RPBE, BEEF-vdW and r²SCAN+rVV10 single points on a slab in VASP, 4 runs (72 atoms): 2,427 to 7,072 s each on 16 vCPUs (AMD EPYC, Intel Xeon).", "rev-vdW-DF2 test for spin in VASP, 4 runs (72 atoms): 769 to 1,579 s each on 16 vCPUs (AMD EPYC, Intel Xeon).", "rev-vdW-DF2 relaxation of a molecule, and its single points in four functionals, in VASP, 2 runs (2 to 4 atoms): 132 to 197 s each on 16 vCPUs (AMD EPYC, Intel Xeon)."]}